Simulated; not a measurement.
{"material": "amorphous Si₅₀B₄₀P₁₀ oxide", "nominal_atomic_percent": {"B": 14.04, "O": 64.91, "P": 3.51, "Si": 17.54}, "how_its_cells_were_made": "The learned potential PET-MAD-S 1.6 cooled 6 melts of about 101 atoms (starting temperature 4000 to 4500 K) at 110 to 120 K/ps, with its pressure corrected to DFT's, to 45% of their starting temperature, and then to 300 K in a few ps. VASP, in r²SCAN+rVV10 without spin, then relaxed each glass's atoms and volume at 0 K. Springs kept the hot anions from pairing. So fast a quench leaves more disorder than a real glass has, and the composition may really crystallise or unmix.", "cell": "Number 5 of 6. One cell's values scatter about the glass's.", "atoms_in_the_cell": {"B": 14, "O": 65, "P": 4, "Si": 17}, "structure": {"method": "A learned potential's quench, last relaxed in r²SCAN+rVV10 by our DFT code.", "cubic_cell_side_angstrom": 11.291, "positions_angstrom": {"B": [[9.53, 3.21, 4.71], [0.28, 4.92, 4.75], [3.64, 3.19, 3.54], [0.4, 10.98, 11.11], [6.98, 0.75, 1.31], [2.32, 11.11, 1.53], [4.56, 2.7, 6.55], [7.97, 2.95, 0.7], [4.8, 11.03, 9.62], [8.97, 1.68, 8.41], [7.05, 5.96, 1.52], [7.35, 8.93, 6.31], [6.12, 8.02, 8.09], [9.85, 2.4, 10.7]], "O": [[2.55, 2.59, 4.1], [7.93, 8.63, 5.07], [9.56, 7.3, 6.43], [0.06, 6.68, 8.37], [10.34, 11.18, 11.29], [0.51, 8.59, 6.65], [1.15, 6.17, 2.21], [4.38, 2.59, 2.58], [9.68, 1.94, 5.17], [10.94, 10.99, 6.02], [6.3, 8.19, 6.73], [1.01, 8.58, 2.96], [3.22, 2.88, 6.6], [0.93, 10.89, 9.86], [7.76, 1.53, 7.78], [8.35, 10.48, 9.73], [1.88, 10.64, 7.43], [0.17, 6.22, 4.41], [7.8, 6.78, 0.75], [11.22, 2.25, 10.55], [2.19, 3.11, 9.77], [7.21, 3.81, 11.26], [1.81, 10.03, 4.84], [3.54, 0.15, 9.27], [7.66, 5.08, 2.39], [5.65, 0.48, 1.48], [1.28, 6.42, 10.81], [4.89, 7.77, 8.58], [5.9, 0.5, 9.36], [7.39, 2.04, 1.53], [10.17, 7.06, 1.96], [11.29, 4.47, 9.63], [0.86, 1.96, 6.09], [2.68, 8.97, 9.41], [8.62, 6.31, 4.44], [1.03, 4.06, 0.57], [5.01, 9.82, 10.22], [1.13, 10.8, 0.95], [5.17, 1.62, 7.11], [6.04, 3.12, 9.03], [4.17, 7.49, 11.11], [3.4, 8.27, 3.84], [9.95, 6.56, 10.62], [7.22, 8.2, 8.92], [1.33, 4.49, 5.5], [5.38, 3.59, 5.88], [10.18, 8.25, 4.11], [4.23, 5.89, 6.1], [2.73, 10.39, 2.63], [7.96, 9.86, 7.1], [9.86, 8.79, 8.53], [10.57, 4.03, 4.39], [5.7, 6.03, 1.5], [8.96, 2.02, 9.74], [8.24, 3.68, 4.55], [5.1, 5.09, 10.44], [6.22, 5.45, 4.59], [9.22, 8.88, 0.34], [9.35, 2.94, 0.55], [4.03, 4.45, 3.98], [4.85, 2.54, 0.03], [3.26, 5.35, 0.98], [3.09, 0.83, 1.05], [10.14, 1.54, 7.74], [7.85, 11.07, 0.94]], "P": [[0.93, 3.44, 10.41], [4.87, 4.95, 5.21], [9.13, 7.64, 4.97], [2.31, 9.2, 3.58]], "Si": [[6.23, 1.69, 8.32], [0.11, 7.17, 3.05], [5.75, 3.62, 10.53], [10.69, 7.86, 7.51], [4.48, 1.61, 1.3], [8.94, 10.41, 11.25], [8.34, 9.34, 8.61], [0.0, 6.09, 9.87], [7.66, 5.06, 3.99], [4.16, 8.48, 9.85], [4.57, 6.03, 0.35], [1.97, 3.0, 5.59], [0.98, 10.08, 6.22], [1.68, 5.56, 0.86], [9.32, 7.31, 0.63], [2.24, 10.5, 9.0], [10.71, 1.29, 6.24]]}}, "density": {"method": "The volume that VASP's r²SCAN+rVV10 gave after the learned potential's quench.", "known_error": "It was 4% from the measured density (root mean square) in 45 oxide glasses and dense films.", "g_per_cm3": 2.07}, "thermal_conductivity": {"method": "Calculated by the harmonic theory of Allen and Feldman, in r²SCAN+rVV10 without spin, by our plane-wave PAW DFT code. That relaxed the cell's atoms again at its volume, to 0.003 eV/Å, and found its force constants by perturbation theory, at 500 eV and Γ. They were interpolated to 4×4×4 wavevectors, with the long-ranged forces of the Born charges. A mode's diffusivity sums its couplings to the others by the heat flux, and we gave that sum's delta function a Gaussian's standard deviation of 1.7 meV, which is four spacings of the lower half of the modes. The modes have Bose–Einstein statistics, and the structure is frozen at every temperature. Anharmonicity, the long free paths of sound waves, any electrons' heat and a film's interfaces are left out.", "known_error": "It usually reads low, and it failed its check on films. For about 55 bulk oxide glasses at room temperature, it gave a median 0.8 of the measured value, and 0.65 to 1.1 for eight in ten. About a quarter of those were measured as diffusivities, which we multiplied by our own heat capacities. For 19 oxide and nitride films the median was 0.8 too, but that range was 0.5 to 1.6, and it predicted the changes between one laboratory's films no better than assuming none. In–Zn and In–Ga–Zn oxides read 0.45 to 0.75, and no oxide of Hf or Zr could be checked. Other temperatures are nearly unchecked, and the cold values can be much lower still, as Si₃N₄'s was at 100 K.", "at_300_k_w_per_m_k": 0.675, "along_x_y_and_z_at_300_k_w_per_m_k": [0.839, 0.559, 0.627], "by_temperature_w_per_m_k": {"100 K": 0.341, "150 K": 0.464, "200 K": 0.554, "250 K": 0.622, "300 K": 0.675, "400 K": 0.752, "500 K": 0.804, "600 K": 0.84}}, "dielectric_response": {"method": "Perturbation theory in r²SCAN+rVV10 by our DFT code, on a shifted 2×2×2 mesh, with the ions' part from the harmonic modes at Γ. One soft mode can dominate that part in a cell.", "known_error": "These weren't themselves checked against measurements. In 356 oxide cells both constants were a median 2% above those of a method in VASP, whose static constant erred by about 25% against measured oxides. That one was 1.6 to 1.8 times too high for five of nine films with much La or Zr, and only 0.4 to 0.6 of the four highest measured constants, those of Nb₂O₅, SrTa₂O₆, LaLuO₃ and a bismuth borate.", "electronic_dielectric_constant": 2.12, "static_dielectric_constant": 3.67, "mean_born_charges_e": {"B": 2.23, "O": -1.55, "P": 3.39, "Si": 3.29}}, "run_times": ["r²SCAN+rVV10 relaxation, perturbation theory with a field and Allen–Feldman sums in our DFT code (100 atoms): 382 s on 16 vCPUs (AMD EPYC)."]}